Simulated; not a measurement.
{"formula": "Zn5Te4S", "space_group": "Imm2", "property": "lattice thermal conductivity", "of": {"temperature_K": 300}, "method": {"name": "the phonons' Boltzmann equation with three-phonon, four-phonon and isotope scattering, and wave-like tunnelling between branches, on forces from r²SCAN+rVV10", "program": "The DFT code, phono3py 4.13 and FourPhonon 1.3, with our own scripts for the force constants", "known_error": "In our test of r²SCAN near 300 K on 44 crystals that are bonded in three dimensions, it lay typically 13% above single crystals' measured values and 50% above polycrystals', and one in ten was off by a factor of 2."}, "notes": ["Te and S are ordered here on sites with like surroundings, over which a real sample may mix them at random. The conductivity is the ordered model's. Scattering by disorder is left out, so the disordered alloy's may be several times lower, above all where it mixes unlike masses.", "The conductivity is a mean over directions, for the perfect lattice as it is at 0 K, whether or not that survives to this temperature.", "The force constants were fitted to the forces in 142 randomly displaced supercells, with Born charges found by perturbation theory with r²SCAN.", "The strongest bonds set the cubic forces' share, which says little of a loosely held atom.", "The carriers' medians are weighted by the heat that each mode carries, and that of the free path needn't be the product of the other two. These medians follow whichever modes still carry the heat, so more scattering can raise them.", "Branches are counted from the lowest at each wavevector.", "The phonons' mesh has 990 wavevectors, and a listed mode's share of the heat is that of all its equivalent wavevectors together. The modes nearest Γ also stand for the longer waves that the mesh misses, so their shares, and those of the lowest frequencies, depend on the mesh. The four-phonon rates are sampled at random, so the lifetime and share of a mode that is scattered mostly that way can be far off.", "Tunnelling between branches is in the conductivity, and is left out of the shares of the heat and of the medians.", "The grains' walls are taken to scatter every phonon. The values by axis within one grain have the bulk crystal's tunnelling.", "An element's sites are numbered in the order in which the structure lists them.", "Wavevectors q are in the reciprocal axes of the conventional cell. After ≡ comes the shortest equivalent one.", "The values leave out spin–orbit coupling.", "The remaining notes are on the crystal's structure and ground state.", "The gap in r²SCAN+rVV10 is typically 20 to 30% too narrow, by our tests.", "With spin–orbit coupling a gap in r²SCAN+rVV10 is usually too narrow, so it needn't be nearer the real one than the gap without."], "values": {"conductivity_W_per_m_K": 9.0, "conductivity_by_axis_W_per_m_K": {"a": 10, "b": 7.9, "c": 9.0}, "isotopically_pure_conductivity_W_per_m_K": 9.3, "conductivity_in_100_nm_grains_W_per_m_K": 3.8, "conductivity_by_axis_within_one_100_nm_grain_W_per_m_K": {"a": 4.7, "b": 3.1, "c": 3.6}, "frequency_below_which_heat_is_carried_in_100_nm_grains_cm-1": {"50%": 46, "90%": 93}, "percent_of_heat_by_the_lowest_three_branches_in_100_nm_grains": 56, "lattice_thermal_diffusivity_mm2_per_s": 6.0, "isochoric_heat_capacity_MJ_per_m3_K": 1.51, "heat_carriers": {"median_free_path_nm": 190, "median_speed_km_per_s": 1.9, "median_lifetime_ps": 89, "percent_of_heat_capacity_that_carries_half_the_heat": 0.87}, "frequency_below_which_heat_is_carried_cm-1": {"50%": 33, "90%": 66}, "percent_of_heat_by_frequency_cm-1": {"0 to 20": 18, "20 to 30": 22, "30 to 40": 22, "40 to 50": 16, "50 to 60": 8, "60 to 70": 4, "70 to 80": 2, "80 to 90": 1, "90 to 100": 2, "over 100": 4}, "percent_of_heat_by_branch": {"1": 31, "2": 24, "3": 22, "4": 5, "5": 3, "6": 2, "7 to 30": 12}, "modes_that_carry_the_most_heat": [{"branch": 3, "at": "q = (1/15, 1/3, 0)", "equivalent_wavevectors": 4, "frequency_cm-1": 28, "speed_km_per_s": 3.7, "lifetime_ps": 180, "percent_of_heat": 2.9}, {"branch": 3, "at": "q = (0, 0, 1/11)", "equivalent_wavevectors": 2, "frequency_cm-1": 19, "speed_km_per_s": 3.7, "lifetime_ps": 320, "percent_of_heat": 2.8}, {"branch": 3, "at": "q = (1/15, 1/3, 1/11)", "equivalent_wavevectors": 8, "frequency_cm-1": 36, "speed_km_per_s": 3.7, "lifetime_ps": 89, "percent_of_heat": 2.5}, {"branch": 3, "at": "q = (1/15, 0, 0)", "equivalent_wavevectors": 2, "frequency_cm-1": 22, "speed_km_per_s": 4.1, "lifetime_ps": 220, "percent_of_heat": 2.4}, {"branch": 1, "at": "q = (1/15, 1/3, 1/11)", "equivalent_wavevectors": 8, "frequency_cm-1": 16, "speed_km_per_s": 1.9, "lifetime_ps": 270, "percent_of_heat": 2.0}, {"branch": 3, "at": "q = (0, 1/3, 0)", "equivalent_wavevectors": 2, "frequency_cm-1": 22, "speed_km_per_s": 4.1, "lifetime_ps": 170, "percent_of_heat": 1.9}, {"branch": 3, "at": "q = (0, 1/3, 1/11)", "equivalent_wavevectors": 4, "frequency_cm-1": 32, "speed_km_per_s": 4.3, "lifetime_ps": 92, "percent_of_heat": 1.9}, {"branch": 3, "at": "q = (1/15, 0, 1/11)", "equivalent_wavevectors": 4, "frequency_cm-1": 32, "speed_km_per_s": 4.1, "lifetime_ps": 83, "percent_of_heat": 1.6}], "heat_capacity_weighted_anharmonic_linewidth_percent_of_frequency": 1.3, "cubic_forces_at_classical_thermal_displacements_percent_of_harmonic": 22, "four_phonon_percent_of_heat_carrying_phonons_scattering": 16, "tunnelling_percent_of_conductivity": 1}, "structure": {"cell": {"a": 4.204, "b": 21.059, "c": 5.909}, "sites": [["Zn", "2a", 0, 0, 0], ["Zn", "4d", 0, 0.2007, 0.0522], ["Zn", "4d", 0, 0.4113, 0.0535], ["Te", "4d", 0, 0.0953, 0.2894], ["Te", "4d", 0, 0.3048, 0.2916], ["S", "2b", 0, 0.5, 0.2928]], "relaxed_in": "r²SCAN+rVV10", "starting_structure": "a calculated one, made by putting other elements into a structure from the Materials Project or the Crystallography Open Database and relaxing it with the learned potential PET-OMat"}, "ground_state": {"method": "r²SCAN+rVV10", "program": "dft", "energy_above_hull_meV_per_atom": 30, "magnetic_order": "none"}, "notes_on_the_results": {"notes": ["The conductivity would be 20% higher without four-phonon scattering, and unchanged in the relaxation-time approximation.", "Our own correction for the longest sound waves, which phono3py's mesh samples poorly, gives 12% of the conductivity.", "Tunnelling isn't calculated again for the mean values without four-phonon scattering, with one isotope of each element and in grains, but is held at 0.11 W/(m K).", "By the fitted force constants, the lowest optical mode at Γ is 44 cm⁻¹, moving the atoms mostly along a, with 63% of its kinetic energy on Te (39% on Te1 and 25% on Te2) and 37% on Zn (21% on Zn3 and 15% on Zn2); and the lowest mode of the waves that double the cell, at the zone-boundary point q = (0, 0, 1) ≡ (0, 1, 0), is 25 cm⁻¹, moving the atoms mostly along a, with 66% of its kinetic energy on Te (48% on Te2 and 18% on Te1) and 34% on Zn (26% on Zn2). Under 40 cm⁻¹ the fit can be off by tens of cm⁻¹, and can hide a weak instability.", "A separate calculation of its harmonic spectrum, by frozen waves, found no imaginary mode at its own wavevectors."]}, "run_times": {"this_property": ["Drawing of randomly displaced supercells: 1 s on 4 vCPUs (AMD EPYC).", "r²SCAN+rVV10 single point, 146 runs: from 7 s (30 atoms, 12 k-points) to 38 s (50 atoms, 16 k-points) on 16 vCPUs, summing to 35 min.", "r²SCAN DFPT permittivity and Born charges with their ground state (10 atoms, 96 k-points, 432-point k-mesh for the density and further k-points of its own for the field's response): 1.8 min on 16 vCPUs (AMD EPYC).", "phono3py and FourPhonon, phonon Boltzmann transport with three-phonon scattering and randomly sampled four-phonon processes, after a fit of force constants to given forces (10 atoms, 990 three-phonon q-points): 4.2 min on 16 vCPUs (Intel Xeon).", "Together these used 11 vCPU-hours."]}}